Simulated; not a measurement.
{"formula": "SrMg2Ir", "space_group": "Cmcm", "property": "plasma frequency and Fermi velocity", "method": {"name": "r²SCAN", "program": "The DFT code and BoltzTraP2 26.3.1", "known_error": "In our tests on 28 metals, its plasma frequencies missed the measured ones by 13% in the median and were mostly too high, most of all in the magnets Fe and FeSn, at 1.7 and 2.6 times the measured."}, "notes": ["BoltzTraP2 interpolated the bands from 1212 irreducible k-points. The sums over the Fermi surface are at 300 K, without spin–orbit coupling. The plasma frequency is Drude's, unscreened. All electrons are taken to have one mean free path λ, which isn't calculated. Correlations that make electrons heavier are left out."], "structure": {"cell": {"a": 4.323, "b": 11.097, "c": 8.067}, "sites": [["Sr", "4c", 0, 0.0515, 0.25], ["Mg", "8f", 0, 0.3268, 0.0636], ["Ir", "4c", 0, 0.7678, 0.25]], "relaxed_in": "r²SCAN", "starting_structure": "a calculated one, made by putting other elements into a structure from the Materials Project or the Crystallography Open Database and relaxing it with the learned potential PET-OMat"}, "values": {"plasma_frequency_eV": 3.97, "rms_fermi_velocity_1e5_m_per_s": 5.43, "resistivity_times_mean_free_path_1e-16_ohm_m2": 18.6, "lowest_plasma_frequency_eV": 3.56, "highest_plasma_frequency_eV": 4.48, "resistivity_times_mean_free_path_along_best_axis_1e-16_ohm_m2": 16.6, "resistivity_times_mean_free_path_along_worst_axis_1e-16_ohm_m2": 20.9}, "ground_state": {"method": "r²SCAN", "program": "dft", "energy_above_hull_meV_per_atom": 0, "magnetic_order": "none"}, "notes_on_the_results": {"notes": ["The plasma frequency is 4.48 eV along c, 3.83 along a and 3.56 along b, with a root mean square of 3.97. On their own k-mesh, these sums have 0.50 states per eV and atom at the Fermi level.", "The resistivity times λ is 16.6 × 10⁻¹⁶ Ω m² along c, 18.7 along a and 20.9 along b, with a harmonic mean of 18.6."]}, "run_times": {"this_property": ["r²SCAN single point with band energies (8 atoms, 240 k-points, bands at 88 k-points): 18 s on 4 vCPUs (AMD EPYC).", "r²SCAN single point with band energies, 6 runs (8 atoms, 240 k-points): from 14 s (bands at 193 k-points) to 33 s (bands at 1,212 k-points) on 16 vCPUs (AMD EPYC), summing to 1.9 min.", "BoltzTraP2, band interpolation and Boltzmann transport, 4 runs (8 atoms, 5 bands): from 5 s (193 irreducible k-points) to 8 s (1,212 irreducible k-points) on 4 vCPUs (AMD EPYC), summing to 27 s.", "Together these used 33 vCPU-minutes."]}}